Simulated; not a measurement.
{"formula": "Bi4Se5S", "space_group": "C2/m", "property": "electronic permittivity and Born charges", "method": {"name": "HSE06 perturbation theory, with the ions held, on the structure from r²SCAN+rVV10", "program": "dft", "known_error": "In our tests of HSE06 on 19 crystals without moments, the electronic permittivity was typically 2% from the measured one, and at worst 35% too low."}, "notes": ["The remaining notes are on the crystal's structure and ground state.", "Without spin–orbit coupling, the gap in r²SCAN+rVV10 of a compound of Pb, Bi or Po can be far wider than the real one, as it is in PbTe and Bi₂Te₃.", "With spin–orbit coupling a gap in r²SCAN+rVV10 is usually too narrow, so it needn't be nearer the real one than the gap without."], "caution": "Some of these results are doubtful; see the notes after them.", "values": {"electronic_permittivity": null, "refractive_index": null, "principal_refractive_indices": null, "birefringence": null, "reflectance_below_the_gap": null, "electronic_polarisability_Å3_per_formula_unit": null, "electronic_permittivity_tensor": null, "born_charges_e": null}, "structure": {"cell": {"a": 18.18, "b": 4.14, "c": 8.152, "beta": 104.35}, "sites": [["Bi", "4i", 0.1759, 0, 0.591], ["Bi", "4i", 0.485, 0, 0.2377], ["Se", "2a", 0, 0, 0], ["Se", "4i", 0.3333, 0, 0.6702], ["Se", "4i", 0.3331, 0, 0.156], ["S", "2c", 0, 0, 0.5]], "relaxed_in": "r²SCAN+rVV10", "starting_structure": "a calculated one from the Alexandria database"}, "ground_state": {"method": "r²SCAN+rVV10", "program": "dft", "energy_above_hull_meV_per_atom": 87, "magnetic_order": "none"}, "notes_on_the_results": {"notes": ["The numbers that follow are only as calculated, and are too unsure to count as results. The response to a field didn't converge with the k-points of our usual mesh, and no finer one was run.", "Electronic permittivity ε∞, with the ions held: 16.81 along b, and from 10.83 to 15.77 in the plane of a and c, with a mean of 14.47. Well below the gap and above the vibrations, the mean gives a refractive index of 3.804, and the birefringence is 0.810.", "Born charges in e, as means over directions: Bi1 +5.00 (principal values +2.08, +6.41 and +6.51), Bi2 +6.76 (principal values +5.00, +7.56 and +7.71), Se1 −5.48 (principal values −8.26, −7.60 and −0.57), Se2 −3.28 (principal values −4.78, −3.48 and −1.58), Se3 −2.76 (principal values −4.43, −3.08 and −0.78), S −5.94 (principal values −6.76, −6.66 and −4.41).", "Where the gap without exact exchange is narrow or closed, as it is here, HSE06's electronic permittivity can be far off.", "Spin–orbit coupling closes the gap in r²SCAN+rVV10, so these values, which leave it out, may be far off.", "The structure's stability wasn't tested in HSE06. In r²SCAN+rVV10 a vibration at Γ is imaginary, at 44i cm⁻¹."]}, "run_times": {"this_property": ["HSE06 single point (10 atoms, 36 k-points): 25 s on 16 vCPUs (AMD EPYC).", "HSE06 DFPT permittivity and Born charges with their ground state (10 atoms, 36 k-points): 17 min on 32 vCPUs (AMD EPYC).", "Together these used 9.3 vCPU-hours."]}}